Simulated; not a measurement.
{"formula": "PbB4O7", "space_group": "Pmn2_1", "property": "point defect", "of": {"defect": "Ge on B's site", "site": ["B", "4b", 0.1221, 0.6741, 0.4926]}, "method": {"name": "r²SCAN supercell at one k-point, searched from several starting structures in PBEsol, relaxed in VASP, given its energies by single points in our DFT code, corrected for its size, and set against HSE06's band edges", "program": "VASP 6.6.1 for the supercells' structures, with our DFT code for their energies, our DFT code for the band edges and the permittivity, and pydefect 0.10.1 for the correction", "known_error": "Twenty donors' levels were 0.15 eV from measured ones on average, but the seven deeper than 0.1 eV were 0.4 off and the worst 1.4; formation energies were 0.5 eV off for Schottky and Frenkel pairs, nearly all in halides, and a like calculation of neutral oxygen vacancies was 0.8 eV off. All those tests but the oxygen vacancies' had VASP's energies for the supercells, and not our DFT code's. The cells weren't relaxed again in our DFT code, which would usually change the energies only slightly."}, "notes": ["The remaining notes are on the crystal's structure and ground state.", "The gap in r²SCAN is typically 20 to 30% too narrow, by our tests.", "With spin–orbit coupling a gap in r²SCAN is usually too narrow, so it needn't be nearer the real one than the gap without."], "caution": "Some of these results are doubtful; see the notes after them.", "structure": {"cell": {"a": 10.858, "b": 4.46, "c": 4.249}, "sites": [["Pb", "2a", 0, 0.1962, 0], ["B", "4b", 0.1221, 0.6741, 0.4926], ["B", "4b", 0.2485, 0.8233, 0.9653], ["O", "2a", 0, 0.7641, 0.3852], ["O", "4b", 0.1367, 0.7304, 0.8245], ["O", "4b", 0.1446, 0.3609, 0.419], ["O", "4b", 0.2194, 0.872, 0.3197]], "relaxed_in": "r²SCAN", "starting_structure": "a measured one from the Crystallography Open Database"}, "values": {"host_band_gap_eV": 5.63, "stable_charges": [1, -1, -3], "further_charges_may_be_stable": true, "transition_levels": [{"charges": "+1/-1", "above_valence_band_eV": 4.12, "below_conduction_band_eV": 1.5}, {"charges": "-1/-3", "above_valence_band_eV": 5.56, "below_conduction_band_eV": 0.07}], "formation_energy_with_fermi_level_at_valence_band_top_eV": {"+1": -1.09, "0": 3.73, "-1": 7.15, "-2": 12.77, "-3": 18.26}, "formation_energy_with_fermi_level_in_mid_gap_eV": 1.72, "growth_for_these_energies": {"favours_the_defect": "most", "chemical_potentials_from_elements_at_0_K_eV": {"Ge": 0.0, "B": -2.49}, "in_equilibrium_with": ["elemental Ge", "solid GeO₂ from the Materials Project", "solid PbGeO₃ from the Materials Project"]}}, "ground_state": {"method": "r²SCAN", "program": "our DFT code", "energy_above_hull_meV_per_atom": 0, "magnetic_order": "none"}, "notes_on_the_results": {"notes": ["Charges from +1 to −3 were calculated, in a supercell of 120 atoms whose images lie 9.6 Å apart. There, at one mean-value k-point, away from Γ, VASP relaxed 18 defect structures with PBEsol, and then, with r²SCAN, the best at each charge that the defect held. A relaxation stops, often at its first step in the second functional, once it is predicted to gain under 4 meV more in the first or 8 meV in the second, and that gain is counted. One that runs out of steps may have up to 50 meV left. The size correction (after Kumagai and Oba) uses a static permittivity of 12 to 22 by axis. Of two sites it is on the one that is lowest at a charge of +1, by 0.15 eV in PBEsol. Its other charges were started only there, and on another site its levels may differ.", "Aligned by the mean electrostatic potential, HSE06's valence-band top lies 0.65 eV below r²SCAN's, and its conduction-band bottom 0.17 eV above r²SCAN's, whose gap is 4.80 eV with the supercell's settings. These values leave out spin–orbit coupling, which narrows the ground state's gap by 0.58 eV. Unless it is said below, a deep level stays put while those edges move, so its depth changes by that edge's shift.", "The formation energies and levels are from single points in our DFT code with r²SCAN, at the same k-point, on the structures that VASP relaxed: the perfect cell's and the defect's at charges of +1, 0, −1, −2 and −3. The elements' energies are our DFT code's too, as the chemical potentials are. The structures, the spins and the orbitals that decide which states count are VASP's. So are r²SCAN's own gap and band edges above.", "The level (+1/−1) takes more than one electron at once (negative U), and there the charge 0 lies 0.70 eV higher. The level (−1/−3) takes more than one electron at once, but there the charge −2 lies 0.07 eV higher, so near that a negative U isn't shown.", "At a charge of +1, it has 4 O at 1.72 to 1.78 Å, where B had 4 O at 1.44 to 1.56 Å. At a charge of −1, it has 3 O at 1.79 to 1.84 Å, where B had 4 O at 1.44 to 1.56 Å (of which 1 O is now 2.82 Å away), and lies 1.0 Å off the site. At a charge of −3, it has 2 O at 1.79 to 1.94 Å, where B had 4 O at 1.44 to 1.56 Å (of which 2 O are now 2.43 to 2.99 Å away), and lies 1.4 Å off the site, and one O atom has moved 0.9 Å off its site.", "That near the conduction-band bottom, and at so high a charge, (−1/−3) may not lie in the gap at all, given the error of the correction for the cell's size.", "O₂ is taken as no richer than at 1000 K and 1 bar, and all else is at 0 K. With the Fermi level less than 1.09 eV above the valence-band top its energy is below zero, so it would form until it had pushed the Fermi level back. The supercell's shape and volume were held, and the strain around this Ge reaches its images, so the formation energies may be too high or too low.", "The level (−1/−3) lies inside r²SCAN's own conduction band, and would leave the gap if it moved with that edge to HSE06's. Only the nearest neighbours are listed, so longer bonds may be left out. In such a compound of Pb, HSE06's gap may be too wide as well as too narrow, and the levels' depths err with it. The edges' error also passes into the formation energies of charged states, and of those with a shallow or localised carrier."]}, "run_times": {"this_property": ["Our DFT code, r²SCAN single point, 7 runs: from 11 s (24 atoms, 60 k-points) to 64 s (120 atoms, 1 k-point, spin-polarised) on 4 vCPUs, summing to 4.8 min.", "Our DFT code, HSE06 single point with band energies (24 atoms, 36 k-points, bands at 3 k-points): 42 s on 16 vCPUs (AMD EPYC).", "Our DFT code, r²SCAN single point with band energies (24 atoms, 147 k-points, bands at 4 k-points): 23 s on 4 vCPUs (Intel Xeon).", "Our DFT code, r²SCAN DFPT Γ-point phonons, permittivity and Born charges with their ground state (24 atoms, 60 k-points, further k-points of its own for the field's response): 50 s on 16 vCPUs (AMD EPYC).", "pydefect, finite-size charge corrections, 19 runs: 1 to 3 s each on 4 vCPUs (AMD EPYC), summing to 32 s.", "Its runs, timed or not, include those on the perfect crystal, and any on an element, but not those behind its hull of competing phases."]}}